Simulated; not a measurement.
{"formula": "Cu2HgGeS4", "space_group": "I-42m", "property": "point defect", "of": {"defect": "Cu on Hg's site"}, "method": {"name": "HSE06 supercell at one k-point, with the atoms held where r²SCAN left them after a search in PBEsol, and corrected for its size", "program": "VASP 6.6.1, with our DFT code for the band gap and the permittivities, our DFT code for the step to the valence-band top, and pydefect 0.10.1 for the correction", "known_error": "This sort of defect wasn't checked systematically, but donors' levels deeper than 0.1 eV were 0.3 eV from measured ones on average, and anion vacancies' 0.5 eV. Any check of this hybrid's levels against measurement, here or in the notes, used r²SCAN's step from the supercell's highest filled level to the valence-band top. None was repeated with the hybrid's own step, which is used here. That step is calculated in our DFT code, and is taken to be the same in VASP."}, "notes": ["Charges from +1 to −3 were calculated, in a supercell of 48 atoms whose images lie 10.2 Å apart. There, at one mean-value k-point, away from Γ, VASP relaxed 13 defect structures with PBEsol, and then, with r²SCAN, the best at each charge that the defect held. A relaxation stops, often at its first step in the second functional, once it is predicted to gain under 4 meV more in the first or 8 meV in the second, and that gain is counted. One that runs out of steps may have up to 50 meV left. The size correction (after Kumagai and Oba) uses a static permittivity of 12.3 to 15.0 by axis, from our DFT code's perturbation theory with r²SCAN. That functional gives this crystal a direct gap of only 0.31 eV, so the permittivity is a rough one, from a coarse k-mesh that avoids the points of high symmetry.", "Where Cu has a partly filled d or f shell, its levels are less sure, since its structures and spins are r²SCAN's, and a hybrid too can misplace such a shell.", "The remaining notes are on the crystal's structure and ground state.", "The ground state's two gaps alone don't show whether spin–orbit coupling has inverted the bands.", "r²SCAN puts Cu's and Ag's filled d levels too high, so such a compound's gap is typically 0.6 to 1.1 eV too narrow, and can close."], "caution": "Some of these results are doubtful; see the notes after them.", "structure": {"cell": {"a": 5.507, "c": 10.492}, "sites": [["Cu", "4d", 0, 0.5, 0.25], ["Hg", "2a", 0, 0, 0], ["Ge", "2b", 0, 0, 0.5], ["S", "8i", 0.2251, 0.2251, 0.365]], "relaxed_in": "r²SCAN", "starting_structure": "a measured one from the Crystallography Open Database"}, "values": {"host_band_gap_eV": 1.08, "stable_charges": [0, -1], "transition_levels": [{"charges": "0/-1", "above_valence_band_eV": null, "below_conduction_band_eV": null}]}, "ground_state": {"method": "r²SCAN", "program": "our DFT code", "energy_above_hull_meV_per_atom": 0, "magnetic_order": "none"}, "notes_on_the_results": {"notes": ["VASP then ran HSE06 on two of the defect's structures and on the perfect cell, with the atoms held. Those are the states that were stable in r²SCAN or might become so, and the hybrid hasn't tested any other charge. The valence-band top is the perfect cell's highest level, moved by HSE06's own step from its k-point to the true top, and the gap of 1.1 eV is HSE06's by our DFT code. These values leave out spin–orbit coupling, which narrows the ground state's gap by 0.03 eV. The step from the perfect cell's highest filled level to the valence-band top is 0.22 eV, by two HSE06 runs in our DFT code on r²SCAN's structures: the perfect supercell at its one k-point, and the crystal's own cell on a k-mesh. Having only one k-point shifts that level, usually downwards through the exact exchange, and counting the step from it cancels that error.", "A carrier that is widely spread in r²SCAN isn't shown to be localised in the hybrid. In so small a cell its exchange with itself and the size correction then make its level too deep, so that isn't settled. In our tests such acceptors came out 0.15 to 0.35 eV deeper than measured.", "As the Fermi level rises through the gap, the defect's charge goes from 0 to −1. (0/−1) isn't settled, and came out 0.17 eV above the valence-band top and 0.92 eV below the conduction-band bottom. No positive state was found to be stable in the gap.", "Counting from the valence-band top, the study from r²SCAN's energies, in the same gap, has (0/−1) at 0.06 eV.", "At a charge of −1, it has 4 S at 2.34 Å, where Hg had 4 S at 2.57 Å. At a charge of 0, with one unpaired electron, it has 4 S at 2.34 Å, where Hg had 4 S at 2.57 Å.", "Places off the site weren't searched at a charge of −1, and so small an ion may lie lower at one. Only the nearest neighbours are listed, so longer bonds may be left out."]}, "run_times": {"this_property": ["Our DFT code, HSE06 single point with band energies (8 atoms, 5×5×5 k-mesh, bands at 2 k-points): 45 s on 16 vCPUs (AMD EPYC).", "Our DFT code, r²SCAN single point with band energies (8 atoms, 147 k-points, bands at 4 k-points): 6 s on 4 vCPUs (AMD EPYC).", "Our DFT code, r²SCAN DFPT permittivity and Born charges with their ground state (8 atoms, 75 k-points): 5.3 min on 4 vCPUs (AMD EPYC).", "Our DFT code, r²SCAN DFPT Γ-point phonons with their ground state (8 atoms, 75 k-points): 6.4 min on 16 vCPUs (AMD EPYC).", "pydefect, finite-size charge corrections, 13 runs: 2 to 3 s each on 4 vCPUs (Intel Xeon), summing to 28 s.", "Our DFT code, HSE06 single point of the perfect supercell for the step to the valence-band top (48 atoms, 1 k-point): 60 s on 16 vCPUs (Intel Xeon).", "Our DFT code, HSE06 single point with band edges for the step to the valence-band top (8 atoms, 125 k-points): 37 s on 16 vCPUs (Intel Xeon).", "Its runs, timed or not, include those on the perfect crystal, and the semilocal search for the defect's structures."]}}